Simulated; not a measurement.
{"formula": "AgZn2AlTe4", "space_group": "I-42m", "property": "point defect", "of": {"defect": "Zn on Ag's site"}, "method": {"name": "r²SCAN+rVV10 supercell at one k-point, searched from several starting structures in PBEsol, corrected for its size, and set against HSE06's band edges", "program": "VASP 6.6.1, with our DFT code for the band edges and the permittivity, and pydefect 0.10.1 for the correction", "known_error": "This sort of defect wasn't checked systematically, but donors' levels deeper than 0.1 eV were 0.4 eV from measured ones on average, and anion vacancies' 0.6 eV; formation energies were 0.5 eV off for Schottky and Frenkel pairs, nearly all in halides, and a like calculation of neutral oxygen vacancies was 0.8 eV off."}, "notes": ["Charges from +1 to −1 were calculated, in a supercell of 48 atoms whose images lie 11.5 Å apart. There, at one mean-value k-point, away from Γ, VASP relaxed ten defect structures with PBEsol, and then, with r²SCAN+rVV10, the best at each charge that the defect held. A relaxation stops, often at its first step in the second functional, once it is predicted to gain under 4 meV more in the first or 8 meV in the second, and that gain is counted. One that runs out of steps may have up to 50 meV left. The size correction (after Kumagai and Oba) uses a static permittivity of 10.0 to 10.1 by axis.", "The remaining notes are on the crystal's structure and ground state.", "r²SCAN+rVV10 puts Cu's and Ag's filled d levels too high, so such a compound's gap is typically 0.6 to 1.1 eV too narrow, and can close.", "With spin–orbit coupling a gap in r²SCAN+rVV10 is usually too narrow, so it needn't be nearer the real one than the gap without."], "caution": "Some of these results are doubtful; see the notes after them.", "values": {"host_band_gap_eV": 2.08, "stable_charges": [1, -1], "further_charges_may_be_stable": true, "transition_levels": [{"charges": "+1/-1", "above_valence_band_eV": 2.01, "below_conduction_band_eV": 0.07}], "formation_energy_with_fermi_level_at_valence_band_top_eV": {"+1": -0.52, "-1": 3.5}, "formation_energy_with_fermi_level_in_mid_gap_eV": 0.52, "growth_for_these_energies": {"favours_the_defect": "most", "chemical_potentials_from_elements_at_0_K_eV": {"Zn": -0.68, "Ag": 0.0}, "in_equilibrium_with": ["the phases into which the crystal would decompose, in its place", "elemental Ag", "solid ZnTe from the Materials Project", "solid ZnAl₂Te₄ from the Materials Project"]}, "opposite_growth": {"chemical_potentials_from_elements_at_0_K_eV": {"Zn": -1.07, "Ag": -0.12}, "in_equilibrium_with": ["the phases into which the crystal would decompose, in its place", "elemental Te", "solid AgAlTe₂ from the Materials Project", "solid Ag₂Te from the Materials Project"], "adds_to_formation_energy_eV": 0.26}}, "structure": {"cell": {"a": 6.202, "c": 12.129}, "sites": [["Ag", "2a", 0, 0, 0], ["Zn", "4d", 0, 0.5, 0.25], ["Al", "2b", 0, 0, 0.5], ["Te", "8i", 0.2406, 0.2406, 0.3719]], "relaxed_in": "r²SCAN+rVV10", "starting_structure": "a calculated one, made by putting other elements into a structure from the Materials Project or the Crystallography Open Database and relaxing it with the learned potential PET-OMat"}, "ground_state": {"method": "r²SCAN+rVV10", "program": "our DFT code", "energy_above_hull_meV_per_atom": 5, "magnetic_order": "none"}, "notes_on_the_results": {"notes": ["Aligned by the mean electrostatic potential, HSE06's valence-band top lies 0.29 eV below r²SCAN+rVV10's, and its conduction-band bottom 0.18 eV above r²SCAN+rVV10's, whose gap is 1.61 eV with the supercell's settings. These values leave out spin–orbit coupling, which narrows the ground state's gap by 0.22 eV. Unless it is said below, a deep level stays put while those edges move, so its depth changes by that edge's shift.", "The level (+1/−1) takes more than one electron at once, but there the charge 0 lies 0.05 eV higher by a hydrogen-like estimate, so near that a negative U isn't shown.", "At a charge of +1, it has 4 Te at 2.66 Å, where Ag had 4 Te at 2.76 Å. At a charge of −1, it has 1 Al at 2.53 Å, 3 Te at 2.79 to 2.93 Å and 2 Zn at 2.91 to 3.02 Å, where Ag had 4 Te at 2.76 Å (of which 1 Te is now 4.41 Å away), and lies 2.0 Å off the site.", "These energies put the crystal 5 meV per atom above its competing phases of other formulas, which is within the functional's error, so it is taken as level with them, which narrows the chemical potentials' range or fixes them.", "With the Fermi level less than 0.52 eV above the valence-band top its energy is below zero, so it would form until it had pushed the Fermi level back.", "The level (+1/−1) lies so near the conduction-band bottom that the charge −1 may not be stable. At a charge of −1 it has moved so far that it is really an interstitial beside a vacancy. Places off the site weren't searched at a charge of +1, and so small an ion may lie lower at one. Only the nearest neighbours are listed, so longer bonds may be left out."]}, "run_times": {"this_property": ["Our DFT code, r²SCAN single point, 2 runs (8 atoms): 8 s (36 k-points) and 14 s (200 k-points) on 4 vCPUs (Intel Xeon 6975P-C).", "Our DFT code, r²SCAN single point with band energies, 3 runs (8 atoms): from 8 s (36 k-points, bands at 13 k-points) to 22 s (36 k-points, bands at 49 k-points) on 4 vCPUs, summing to 38 s.", "Our DFT code, HSE06 single point with band energies (8 atoms, 75 k-points, bands at 2 k-points): 61 s on 16 vCPUs (Intel Xeon).", "Our DFT code, r²SCAN DFPT Γ-point phonons, permittivity and Born charges with their ground state (8 atoms, 75 k-points, 7×7×7 k-mesh for the density and further k-points of its own for the field's response): 3.4 min on 4 vCPUs (Intel Xeon 6975P-C).", "pydefect, finite-size charge corrections, 9 runs: 2 to 4 s each on 4 vCPUs, summing to 21 s.", "Its runs, timed or not, include those on the perfect crystal, and any on an element, but not those behind its hull of competing phases."]}}